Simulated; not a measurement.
{"material": "amorphous Hf₄₉La₂₁Zr₁₇Al₁₃ oxynitride with 6% N", "nominal_atomic_percent": {"Al": 4.68, "Hf": 17.65, "La": 7.56, "N": 3.84, "O": 60.15, "Zr": 6.12}, "how_its_cells_were_made": "The learned potential PET-MAD-S 1.6 cooled 6 melts of about 99 atoms (starting temperature 4100 to 4500 K) at 89 to 99 K/ps, with its pressure corrected to DFT's, to 45% of their starting temperature, and then to 300 K in a few ps. VASP, in r²SCAN+rVV10 without spin, then relaxed each glass's atoms and volume at 0 K. Springs kept the hot anions from pairing. So fast a quench leaves more disorder than a real glass has, and the composition may really crystallise or unmix.", "cell": "Number 2 of 6. One cell's values scatter about the glass's.", "atoms_in_the_cell": {"Al": 4, "Hf": 18, "La": 8, "N": 4, "O": 60, "Zr": 6}, "structure": {"method": "A learned potential's quench, last relaxed in r²SCAN+rVV10 by our DFT code.", "cubic_cell_side_angstrom": 10.944, "positions_angstrom": {"Al": [[9.05, 8.51, 9.37], [9.86, 2.4, 5.95], [8.18, 4.16, 9.59], [7.75, 4.27, 4.53]], "Hf": [[7.03, 0.79, 10.85], [2.19, 0.95, 6.23], [5.74, 6.06, 7.86], [10.64, 6.06, 8.04], [6.73, 6.42, 0.39], [10.64, 1.55, 1.39], [4.07, 9.31, 5.49], [0.42, 8.86, 0.55], [7.95, 7.96, 6.14], [6.52, 3.59, 1.35], [9.91, 10.2, 4.64], [0.99, 9.44, 7.71], [10.01, 6.15, 4.78], [7.75, 1.19, 3.19], [1.84, 10.84, 2.84], [4.52, 3.42, 6.19], [9.88, 0.55, 8.98], [4.9, 2.76, 9.23]], "La": [[2.98, 6.77, 10.04], [10.48, 5.42, 0.84], [1.34, 3.69, 4.01], [5.84, 9.23, 9.12], [1.25, 3.14, 8.93], [7.09, 0.71, 6.7], [2.91, 10.94, 10.18], [5.32, 6.34, 3.9]], "N": [[8.03, 4.89, 0.34], [10.89, 0.53, 3.2], [6.53, 9.95, 0.6], [3.07, 10.86, 4.55]], "O": [[6.74, 7.74, 2.02], [9.64, 9.8, 10.73], [6.15, 4.19, 5.26], [0.49, 10.47, 5.93], [9.93, 4.43, 9.07], [3.84, 10.83, 1.88], [8.65, 1.25, 1.24], [3.94, 7.33, 1.96], [7.7, 3.27, 3.07], [5.22, 0.78, 9.72], [8.33, 9.87, 5.9], [4.08, 8.94, 10.72], [0.65, 5.35, 5.86], [5.47, 6.75, 9.75], [4.67, 3.25, 2.51], [3.85, 7.29, 7.68], [9.99, 9.59, 8.22], [3.53, 5.03, 5.43], [1.09, 10.88, 0.78], [6.99, 2.8, 10.12], [2.9, 7.59, 4.81], [7.86, 7.88, 10.56], [6.15, 7.05, 6.11], [8.36, 10.19, 3.12], [1.66, 5.49, 8.31], [7.24, 5.0, 8.4], [7.73, 8.17, 8.1], [7.84, 0.1, 9.11], [9.24, 6.51, 6.71], [1.73, 4.54, 10.85], [2.66, 5.03, 2.52], [2.35, 2.0, 2.27], [6.19, 1.5, 1.73], [0.87, 7.62, 7.05], [9.34, 1.82, 7.54], [0.68, 2.34, 5.95], [5.15, 8.95, 3.85], [10.55, 1.91, 10.3], [6.1, 1.08, 4.38], [9.35, 3.95, 5.25], [5.56, 9.86, 6.76], [4.87, 4.04, 10.91], [3.2, 2.22, 7.55], [10.29, 7.22, 9.58], [10.85, 3.38, 2.03], [9.89, 7.82, 1.5], [3.37, 2.37, 4.92], [9.76, 8.14, 4.72], [8.03, 5.99, 4.24], [5.98, 5.37, 1.97], [2.86, 10.13, 7.17], [0.97, 0.6, 8.4], [5.82, 2.44, 7.44], [1.36, 8.93, 2.49], [0.31, 5.95, 3.22], [1.52, 8.95, 9.69], [1.4, 7.06, 0.79], [4.43, 4.54, 8.02], [8.89, 1.28, 4.94], [3.08, 2.34, 10.26]], "Zr": [[3.12, 3.59, 1.09], [4.97, 9.11, 1.72], [2.11, 7.01, 2.77], [4.44, 1.41, 3.25], [2.45, 6.35, 6.51], [8.24, 8.99, 1.46]]}}, "density": {"method": "The volume that VASP's r²SCAN+rVV10 gave after the learned potential's quench.", "known_error": "It was 4% from the measured density (root mean square) in 45 oxide glasses and dense films.", "g_per_cm3": 7.6}, "thermal_conductivity": {"method": "Calculated by the harmonic theory of Allen and Feldman, in r²SCAN+rVV10 without spin, by our plane-wave PAW DFT code. That relaxed the cell's atoms again at its volume, to 0.003 eV/Å, and found its force constants by perturbation theory, at 500 eV and Γ. They were interpolated to 4×4×4 wavevectors, with the long-ranged forces of the Born charges. A mode's diffusivity sums its couplings to the others by the heat flux, and we gave that sum's delta function a Gaussian's standard deviation of 1.1 meV, which is four spacings of the lower half of the modes. The modes have Bose–Einstein statistics, and the structure is frozen at every temperature. Anharmonicity, the long free paths of sound waves, any electrons' heat and a film's interfaces are left out.", "known_error": "It usually reads low, and it failed its check on films. For about 55 bulk oxide glasses at room temperature, it gave a median 0.8 of the measured value, and 0.65 to 1.1 for eight in ten. About a quarter of those were measured as diffusivities, which we multiplied by our own heat capacities. For 19 oxide and nitride films the median was 0.8 too, but that range was 0.5 to 1.6, and it predicted the changes between one laboratory's films no better than assuming none. In–Zn and In–Ga–Zn oxides read 0.45 to 0.75, and no oxide of Hf or Zr could be checked. Other temperatures are nearly unchecked, and the cold values can be much lower still, as Si₃N₄'s was at 100 K.", "at_300_k_w_per_m_k": 0.816, "along_x_y_and_z_at_300_k_w_per_m_k": [0.803, 0.858, 0.787], "by_temperature_w_per_m_k": {"100 K": 0.411, "150 K": 0.564, "200 K": 0.678, "250 K": 0.758, "300 K": 0.816, "400 K": 0.887, "500 K": 0.926, "600 K": 0.949}}, "dielectric_response": {"method": "Perturbation theory in r²SCAN+rVV10 by our DFT code, on a shifted 2×2×2 mesh, with the ions' part from the harmonic modes at Γ. One soft mode can dominate that part in a cell.", "known_error": "These weren't themselves checked against measurements. In 356 oxide cells both constants were a median 2% above those of a method in VASP, whose static constant erred by about 25% against measured oxides. That one was 1.6 to 1.8 times too high for five of nine films with much La or Zr, and only 0.4 to 0.6 of the four highest measured constants, those of Nb₂O₅, SrTa₂O₆, LaLuO₃ and a bismuth borate.", "electronic_dielectric_constant": 4.47, "static_dielectric_constant": 22.4, "mean_born_charges_e": {"Al": 3.02, "Hf": 4.84, "La": 4.31, "N": -3.13, "O": -2.53, "Zr": 5.11}}, "run_times": ["r²SCAN+rVV10 relaxation, perturbation theory with a field and Allen–Feldman sums in our DFT code (100 atoms): 740 s on 16 vCPUs (AMD EPYC)."]}